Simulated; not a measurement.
{"material": "amorphous SiO₂/largely crystalline HfO₂ with an oxide layer of 75% Te and 25% Sr", "family": "dipole layers between amorphous silica and largely crystalline hafnia", "design": {"dopant": "Sr", "codopant": "Te", "share": 75}, "added_cations_1e14_per_cm2": {"Sr": 1.81, "Te": 5.44}, "method": "Learned potentials made this structure. NEP89 quenched the two films, and PET-MAD relaxed them, and then, with every mass set to 25 u, melted the middle of the stack at 5000 K, held it at 3200 K for 4.5 ps, cooled it to 1400 K in 9 ps and then to 100 K, and relaxed it. r²SCAN at 500 eV (PAW, Γ point, dipole correction) then relaxed it for up to 12 steps, towards 0.12 eV/Å. Atoms tagged 0 stayed where the potentials put them, and those tagged 2 moved as one body. The undoped stacks' and crystalline oxides' values were calculated beforehand in the DFT code, with the same PAW files. A threshold shift is the vacuum step of a blank, which is the same stack with a layer of HfO₂, less this stack's.", "check_against_measurements": "This method missed its check: for six elements, differences between mean shifts were 0.32 V off, where 0.25 was allowed and predicting no change gives 0.44. That supports a large change's direction, and not its size. The other quantities are unchecked. Measured with Sr alone, in other stacks: the most negative of five caps of unknown dose (Kirsch et al., Applied Physics Letters, 2008), whose shifts were 0.25 to 0.6 V in size (Sivasubramani et al., VLSI Symposium 2007). No measured shift was compared for Te.", "limits": "There is no silicon channel, gate metal or fixed charge, and the layer was put at the interface by hand. The potentials have no explicit long-range electrostatics. PET-MAD's energies favour large dipoles more than r²SCAN's do, so it probably exaggerates differences between layers. The slab's free faces can set its gap. The melt's height is fixed by an assumed volume for each oxide, which the added thickness mostly repeats.", "note": "This is one small glass. Its step scatters from glass to glass by 0.6 to 1.2 V, depending on the layer, so only the mean of many is a prediction. A state's shares are as the DFT code divides it among the atoms, and another division would give other shares.", "zero_of_the_shifts": "The blank only adds HfO₂ to HfO₂, which should shift nothing, yet its vacuum step lies 0.26 ± 0.05 V from that of the stack with no layer, for an unknown cause. So the zero of these shifts is unsure by about that much, and those from the blank were mostly more negative than the measured ones.", "threshold_shift_of_all_cells_V": {"mean": -0.873, "standard_error": 0.079, "cells": 127, "mean_from_the_stack_with_no_layer": -0.61}, "r2SCAN": {"vacuum_step_hafnia_less_silica_eV": -1.547, "slab_gap_eV": 3.9, "highest_filled_state_shares": {"Si": 0.0, "O": 0.87, "Hf": 0.03, "Sr": 0.0, "Te": 0.09}, "lowest_empty_state_shares": {"Si": 0.03, "O": 0.46, "Hf": 0.01, "Sr": 0.01, "Te": 0.49}, "threshold_shift_V": 0.067, "largest_force_left_eV_per_angstrom": 0.101, "dopants": {"Sr": {"effective_coordination_number": 5.2, "oxygen_bond_angstrom": 2.564, "share_of_its_oxygens_on_Si": 0.4, "share_of_its_oxygens_on_Hf": 0.3}, "Te": {"effective_coordination_number": 3.18, "oxygen_bond_angstrom": 1.9, "share_of_its_oxygens_on_Si": 0.45, "share_of_its_oxygens_on_Hf": 0.4}}, "Si_O_Si_bridges": 41, "oxygens_on_one_Si": 14, "O_O_bonds": 0}, "structure_from_the_learned_potentials": {"cell_angstrom": [10.5, 10.5, 30.0], "elements": "Si O Si O O O O O O Si O O Si O O O Si O O O Si O O O Si O O O O O Si O Si Si Si Si Si Si O O O O O Si Si O O O Si O O Si O Si Si O O Si O Si O O O O Si O O O O O Si O O Hf O O O O O O O O Hf Hf O Hf O O Hf O O O O O O O O O Hf Hf Hf Hf Hf Hf Hf O Hf O O O O O Hf Hf Hf Hf O O O Hf O O O Hf O O O Hf O O O O O Hf Hf O O O O Hf O Hf O O O O O Sr Te Te Te O O O O O Te O O O O O Sr Te O Te", "tags": "0010100110000100011111110000010100001110001101101101011001100100011011102112212211121121212121122212121112211112112122112222112222121221121212211111111111111111111111", "positions_angstrom": [[4.132, 8.754, 5.983], [2.688, 8.373, 5.281], [8.0, 10.333, 12.712], [7.721, 10.191, 6.344], [7.27, 9.264, 11.706], [3.812, 10.216, 6.591], [1.936, 1.716, 6.101], [4.031, 2.896, 10.354], [2.525, 2.172, 12.907], [5.612, 3.394, 6.695], [0.353, 2.418, 8.191], [10.269, 0.332, 6.697], [8.254, 7.881, 8.518], [9.359, 2.953, 10.357], [8.756, 3.938, 7.953], [3.432, 5.638, 8.401], [9.342, 2.672, 8.784], [2.948, 0.481, 10.863], [3.037, 4.781, 17.613], [8.347, 3.958, 12.69], [4.022, 7.465, 11.465], [6.559, 3.256, 10.935], [5.499, 9.96, 18.876], [1.379, 6.226, 9.965], [0.407, 1.832, 6.653], [3.043, 1.366, 8.37], [9.001, 9.326, 8.501], [4.945, 4.82, 6.271], [0.233, 7.231, 5.602], [0.709, 6.317, 12.53], [9.237, 6.753, 6.041], [3.433, 7.837, 9.98], [8.638, 3.799, 6.326], [2.546, 6.866, 9.026], [3.883, 5.871, 6.846], [1.753, 7.31, 6.128], [1.718, 5.642, 11.422], [6.989, 1.357, 19.953], [5.376, 1.101, 9.581], [9.83, 2.774, 5.825], [2.514, 5.866, 5.951], [5.71, 3.415, 8.299], [8.153, 1.291, 12.04], [0.368, 9.66, 13.816], [7.04, 8.724, 6.125], [6.022, 5.125, 13.815], [9.456, 9.707, 13.032], [8.46, 1.379, 8.306], [5.645, 2.76, 9.776], [1.52, 4.056, 11.495], [4.424, 7.41, 6.871], [7.166, 7.676, 11.371], [5.634, 8.903, 5.321], [1.266, 3.214, 12.871], [8.977, 2.668, 11.893], [9.16, 6.843, 7.664], [8.917, 5.226, 5.613], [3.763, 1.36, 9.791], [7.934, 7.358, 9.995], [3.354, 1.25, 6.802], [6.888, 8.104, 7.646], [10.142, 6.095, 15.261], [7.098, 3.296, 6.029], [4.581, 2.198, 6.29], [8.854, 0.055, 7.456], [3.702, 8.532, 12.608], [1.552, 10.3, 12.948], [1.863, 7.658, 7.748], [7.95, 6.845, 12.548], [5.625, 7.216, 11.316], [2.831, 0.613, 12.474], [8.114, 7.74, 5.378], [9.249, 1.527, 24.665], [6.816, 8.549, 19.444], [8.238, 5.05, 20.726], [6.44, 1.524, 24.715], [9.25, 5.029, 24.662], [8.079, 8.535, 21.104], [1.51, 3.275, 22.903], [4.005, 8.525, 24.666], [5.359, 8.38, 20.878], [0.691, 1.952, 17.476], [1.616, 8.589, 19.377], [0.044, 10.274, 24.292], [0.44, 4.873, 17.487], [4.302, 3.02, 20.556], [4.0, 1.532, 24.661], [6.12, 6.656, 19.11], [7.877, 1.526, 23.192], [6.588, 2.521, 18.916], [4.041, 6.774, 22.706], [0.34, 10.284, 19.072], [9.256, 8.527, 24.665], [4.258, 3.14, 15.439], [5.783, 4.355, 17.33], [3.997, 5.029, 24.666], [6.439, 5.025, 24.716], [4.035, 3.282, 22.706], [7.047, 4.659, 18.899], [5.294, 6.776, 24.292], [9.685, 6.77, 17.24], [2.629, 5.027, 23.19], [9.905, 3.455, 20.705], [9.522, 6.865, 20.579], [4.547, 6.495, 20.526], [6.76, 3.276, 22.902], [0.047, 6.776, 24.287], [3.273, 6.018, 11.83], [8.134, 1.734, 21.073], [5.573, 1.278, 20.826], [0.755, 8.561, 17.222], [9.286, 3.274, 22.708], [1.812, 5.228, 19.191], [1.671, 1.44, 19.34], [7.877, 5.026, 23.191], [4.216, 10.108, 20.524], [9.289, 10.274, 22.708], [1.19, 5.026, 24.713], [0.153, 8.552, 20.848], [9.537, 10.312, 20.636], [1.19, 1.525, 24.719], [6.446, 8.527, 24.717], [6.763, 10.275, 22.9], [5.29, 3.276, 24.29], [7.87, 0.05, 19.371], [8.852, 8.422, 16.22], [6.765, 6.777, 22.905], [5.297, 10.274, 24.29], [1.513, 10.276, 22.903], [4.04, 10.272, 22.709], [0.295, 5.273, 20.868], [9.29, 6.777, 22.705], [2.858, 10.211, 18.959], [2.632, 8.527, 23.192], [2.626, 1.526, 23.192], [2.915, 1.425, 21.099], [3.074, 4.888, 20.894], [1.516, 6.778, 22.898], [9.044, 3.299, 18.826], [0.04, 3.274, 24.292], [8.291, 5.396, 17.44], [7.882, 8.526, 23.193], [1.197, 8.524, 24.715], [2.758, 8.735, 21.085], [1.317, 4.202, 14.141], [6.974, 0.034, 13.97], [3.064, 6.966, 19.255], [4.935, 3.195, 12.802], [4.332, 4.816, 16.247], [5.235, 9.433, 13.942], [9.928, 9.872, 16.815], [10.38, 2.4, 12.707], [4.35, 0.512, 13.124], [0.832, 8.218, 14.282], [1.17, 3.373, 19.639], [0.481, 6.814, 18.949], [1.265, 6.313, 14.381], [0.155, 0.065, 15.171], [4.619, 9.894, 15.593], [3.538, 2.386, 18.874], [0.161, 1.497, 20.852], [5.52, 4.628, 20.376], [4.827, 1.268, 17.153], [9.949, 3.322, 17.122], [8.64, 7.661, 18.835], [7.828, 5.414, 13.805]]}, "structure_after_r2SCAN": {"cell_angstrom": [10.5, 10.5, 30.0], "elements": "Si O Si O O O O O O Si O O Si O O O Si O O O Si O O O Si O O O O O Si O Si Si Si Si Si Si O O O O O Si Si O O O Si O O Si O Si Si O O Si O Si O O O O Si O O O O O Si O O Hf O O O O O O O O Hf Hf O Hf O O Hf O O O O O O O O O Hf Hf Hf Hf Hf Hf Hf O Hf O O O O O Hf Hf Hf Hf O O O Hf O O O Hf O O O Hf O O O O O Hf Hf O O O O Hf O Hf O O O O O Sr Te Te Te O O O O O Te O O O O O Sr Te O Te", "tags": "0010100110000100011111110000010100001110001101101101011001100100011011102112212211121121212121122212121112211112112122112222112222121221121212211111111111111111111111", "positions_angstrom": [[4.132, 8.754, 5.983], [2.688, 8.373, 5.281], [8.05, 10.209, 12.761], [7.721, 10.191, 6.344], [7.358, 9.083, 11.794], [3.812, 10.216, 6.591], [1.936, 1.716, 6.101], [4.085, 2.825, 10.385], [2.608, 2.071, 12.876], [5.612, 3.394, 6.695], [0.353, 2.418, 8.191], [10.269, 0.332, 6.697], [8.254, 7.881, 8.518], [9.373, 2.917, 10.366], [8.756, 3.938, 7.953], [3.432, 5.638, 8.401], [9.342, 2.672, 8.784], [2.985, 0.394, 10.823], [3.394, 4.534, 17.781], [8.345, 3.691, 12.814], [4.055, 7.35, 11.45], [6.631, 3.137, 10.912], [5.763, 9.724, 18.914], [1.387, 6.202, 9.957], [0.407, 1.832, 6.653], [3.043, 1.366, 8.37], [9.001, 9.326, 8.501], [4.945, 4.82, 6.271], [0.233, 7.231, 5.602], [0.757, 6.186, 12.531], [9.237, 6.753, 6.041], [3.454, 7.806, 9.995], [8.638, 3.799, 6.326], [2.546, 6.866, 9.026], [3.883, 5.871, 6.846], [1.753, 7.31, 6.128], [1.742, 5.546, 11.381], [7.304, 1.219, 20.035], [5.396, 1.053, 9.519], [9.83, 2.774, 5.825], [2.514, 5.866, 5.951], [5.71, 3.415, 8.299], [8.266, 1.11, 11.987], [0.463, 9.534, 13.852], [7.04, 8.724, 6.125], [6.138, 4.918, 13.903], [9.488, 9.607, 13.189], [8.46, 1.379, 8.306], [5.676, 2.707, 9.758], [1.546, 3.957, 11.428], [4.424, 7.41, 6.871], [7.21, 7.524, 11.371], [5.634, 8.903, 5.321], [1.348, 3.116, 12.811], [9.041, 2.518, 11.887], [9.16, 6.843, 7.664], [8.917, 5.226, 5.613], [3.791, 1.315, 9.777], [7.952, 7.3, 9.97], [3.354, 1.25, 6.802], [6.888, 8.104, 7.646], [10.361, 5.935, 15.335], [7.098, 3.296, 6.029], [4.581, 2.198, 6.29], [8.854, 0.055, 7.456], [3.738, 8.372, 12.645], [1.583, 10.187, 12.9], [1.863, 7.658, 7.748], [7.986, 6.575, 12.454], [5.657, 7.109, 11.315], [2.86, 0.508, 12.433], [8.114, 7.74, 5.378], [9.582, 1.345, 24.74], [7.11, 8.368, 19.527], [8.554, 4.874, 20.802], [6.773, 1.342, 24.79], [9.583, 4.847, 24.738], [8.398, 8.361, 21.177], [1.843, 3.094, 22.978], [4.338, 8.343, 24.741], [5.678, 8.213, 20.974], [1.026, 1.807, 17.564], [1.913, 8.41, 19.45], [0.377, 10.092, 24.367], [0.771, 4.699, 17.55], [4.627, 2.844, 20.616], [4.333, 1.35, 24.736], [6.417, 6.483, 19.204], [8.21, 1.344, 23.267], [6.874, 2.408, 19.042], [4.374, 6.593, 22.781], [0.626, 10.107, 19.153], [9.588, 8.345, 24.74], [4.543, 2.878, 15.596], [6.119, 4.283, 17.351], [4.33, 4.847, 24.742], [6.772, 4.843, 24.791], [4.368, 3.1, 22.781], [7.332, 4.51, 18.972], [5.627, 6.594, 24.367], [9.978, 6.618, 17.314], [2.961, 4.845, 23.265], [10.22, 3.276, 20.784], [9.828, 6.687, 20.651], [4.844, 6.327, 20.614], [7.093, 3.094, 22.977], [0.38, 6.594, 24.362], [3.299, 5.914, 11.776], [8.458, 1.58, 21.145], [5.898, 1.074, 20.898], [1.04, 8.428, 17.269], [9.619, 3.093, 22.783], [2.112, 5.058, 19.275], [1.963, 1.269, 19.434], [8.21, 4.844, 23.266], [4.523, 9.93, 20.59], [9.622, 10.092, 22.783], [1.523, 4.844, 24.788], [0.465, 8.375, 20.925], [9.828, 10.13, 20.708], [1.522, 1.343, 24.794], [6.779, 8.345, 24.792], [7.096, 10.093, 22.975], [5.622, 3.094, 24.365], [8.14, -0.107, 19.455], [9.126, 8.283, 16.312], [7.098, 6.595, 22.98], [5.63, 10.092, 24.365], [1.846, 10.094, 22.978], [4.372, 10.091, 22.784], [0.606, 5.109, 20.932], [9.622, 6.595, 22.78], [3.153, 10.037, 19.017], [2.965, 8.345, 23.267], [2.959, 1.344, 23.268], [3.241, 1.239, 21.173], [3.388, 4.71, 20.975], [1.849, 6.596, 22.973], [9.383, 3.094, 18.889], [0.373, 3.093, 24.367], [8.63, 5.229, 17.561], [8.214, 8.344, 23.268], [1.529, 8.342, 24.79], [3.08, 8.553, 21.145], [1.432, 4.093, 14.089], [6.956, -0.007, 13.94], [3.363, 6.785, 19.336], [5.166, 2.894, 12.899], [4.588, 4.578, 16.342], [5.247, 9.268, 13.877], [10.203, 9.719, 16.889], [10.47, 2.283, 12.66], [4.38, 0.348, 13.069], [0.924, 8.076, 14.266], [1.494, 3.198, 19.751], [0.783, 6.652, 19.012], [1.405, 6.188, 14.344], [0.388, -0.08, 15.235], [4.54, 9.662, 15.498], [3.852, 2.173, 18.958], [0.47, 1.313, 20.943], [5.823, 4.469, 20.47], [4.893, 0.868, 17.199], [10.279, 3.156, 17.198], [8.941, 7.507, 18.911], [7.923, 5.251, 13.809]]}, "run_times": ["melt and quench of 2 cells with the learned potential PET-MAD, 64 runs (166 atoms): 2,461 to 4,590 s each on 4 vCPUs (AMD EPYC, Intel Xeon).", "r²SCAN relaxation, 128 runs (166 atoms): 135 to 1,340 s each on 16 vCPUs (AMD EPYC, Intel Xeon).", "HSE06 single point, 3 runs (166 atoms): 553 to 999 s each on 16 vCPUs (AMD EPYC, Intel Xeon)."]}